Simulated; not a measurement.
{"formula": "Ti3Al2", "space_group": "R-3m", "property": "orbital make-up of the electronic states", "method": {"name": "r²SCAN, with Löwdin's projections of the states", "program": "our DFT code", "known_error": "In our tests on 61 crystals, our DFT code and VASP agreed within 0.05 eV on a centre and 1 point on a share nine times in ten, but another choice of orbitals often changes a share by 10 to 60% of itself, and typically moves a centre by 0.1 eV, or by 0.3 for an early metal's d and 0.7 for a metal's p."}, "notes": ["Our DFT code projects the states on free atoms' orbitals, made orthogonal by Löwdin's method, and our own script averages over energy, so counts and shares are approximate.", "A shell's centre is the mean energy of the middle 80% of its filled states, over all its element's atoms, and its marks are the means around their 10% and 90% points. Its count includes its share of the bonds, so a formally empty shell has one too.", "Energies are from the Fermi level, and states are counted down to −17 eV. A shell may have gaps between its marks, so its centre is a mean and needn't be a level. Weight in a distant band can pull a mark far out, and the centre too.", "Densities of states are of both spins, and are converged to about 5%, except beside narrow peaks and in dips. Those at the Fermi level are averaged over about 0.1 eV, so beside a steep edge they take in its tail.", "The rest of the states lies in shells that aren't named, such as most elements' outer s, or in no orbital, as between the atoms. Most metals' empty p shells aren't projected on, so their neighbours' counts and shares take in part of that weight.", "The remaining notes are on the crystal's structure and ground state.", "r²SCAN can give a metal moments that are too large, or that the real one lacks, and can choose the wrong order."], "caution": "The crystal's structure or ground state is in some doubt; see the notes after the results.", "structure": {"cell": {"a": 4.481, "c": 14.232}, "sites": [["Ti", "3a", 0, 0, 0], ["Ti", "6c", 0, 0, 0.2007], ["Al", "6c", 0, 0, 0.4058]], "relaxed_in": "r²SCAN", "starting_structure": "a calculated one from the Alexandria database"}, "values": {"filled_shells": {"Ti 3d": {"electrons_per_atom": 2.9, "centre_eV": -1.41, "lower_mark_eV": -3.6, "upper_mark_eV": -0.4}, "Al 3p": {"electrons_per_atom": 2.5, "centre_eV": -2.71, "lower_mark_eV": -5.8, "upper_mark_eV": -0.9}}, "states_at_the_fermi_level_per_eV_per_atom": 0.51, "mean_states_per_eV_per_atom_in_ranges_from_the_fermi_level": {"−1.5 to 0 eV": 0.95, "−0.3 to 0 eV": 0.55, "0 to 0.3 eV": 0.59, "0 to 1.5 eV": 0.98}, "shares_at_the_fermi_level_percent": {"Ti 3d": 84, "Al 3p": 10, "the rest": 6}, "states_at_the_fermi_level_per_eV_per_atom_of_its_element": {"Ti 3d": 0.72, "Al 3p": 0.13}}, "ground_state": {"method": "r²SCAN", "program": "our DFT code", "energy_above_hull_meV_per_atom": 32, "magnetic_order": "ferromagnetic"}, "notes_on_the_results": {"notes": ["Within 1.5 eV of the Fermi level the density of states, per eV and atom and averaged over about 0.1 eV, is highest (1.36) at +0.80 eV. Within 1.5 eV of the Fermi level it is lowest (0.50) at −0.05 eV.", "The remaining notes are on the crystal's structure and ground state.", "Learned potentials relaxed some other structures of this formula and put them higher, and DFT didn't calculate them, so one may still be lower."]}, "run_times": {"this_property": ["Our DFT code, r²SCAN single point with density of states (5 atoms, 10×10×10 k-mesh, 18×18×18 k-mesh for the density of states, spin-polarised): 21 s on 16 vCPUs (AMD EPYC)."]}}